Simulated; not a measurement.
{"formula": "Na2S", "space_group": "Fm-3m", "property": "relaxed structure and ground state", "method": {"name": "SCAN", "program": "VASP 6.6.1", "in_general": "The crystal is relaxed with density functional theory in VASP, a plane-wave PAW code, using SCAN, a meta-GGA functional, with spin. DFT starts from a learned potential's guess (PET-MAD or PET-OMat) where that lies near the starting structure, and from the starting structure too where the guess goes far. A few collinear magnetic orders are tried wherever a moment survives, and the relaxation keeps the starting symmetry unless such an order lowers it. All this is at 0 K, for perfectly ordered crystals, without zero-point energy, spin–orbit coupling, a Hubbard U or long-range dispersion forces. VASP gives the energies, forces and stresses, and our own optimiser moves the atoms and the cell, with the stress corrected for the finite cutoff."}, "structure": {"cell": {"a": 6.466}, "sites": [["Na", "8c", 0.25, 0.25, 0.25], ["S", "4a", 0, 0, 0]], "relaxed_in": "SCAN", "starting_structure": "a measured one from the Crystallography Open Database", "before_relaxation": {"space_group": "Fm-3m", "cell": {"a": 6.547}, "sites": [["Na", "8c", 0.25, 0.25, 0.25], ["S", "4a", 0, 0, 0]]}}, "values": {"volume_Å3_per_atom": 22.52, "density_g_per_cm3": 1.92, "formation_energy_eV_per_atom": -1.292, "band_gap_eV": 3.15, "least_direct_gap_eV": 3.15, "magnetic_order": "none"}, "measured": ["Measured at an unlisted temperature: a = 6.547 Å (Bonneau et al., Inorganic Chemistry 31, 2127, 1992; COD 4344366). The relaxed volume is 3.7% smaller."], "notes_on_the_results": {"notes": ["Relaxed Na₂S: space group Fm-3m, 3 atoms in the primitive cell, 22.52 Å³ per atom, 1.92 g/cm³", "Neighbours: Na has 4 S at 2.80 Å [NaS₄ tetrahedron]. S has 8 Na at 2.80 Å [SNa₈ cube]. The shortest Na–Na distance is 3.23 Å.", "Formation energy: −1.292 eV per atom, from bcc Na (space group Im-3m) and orthorhombic S₈ (space group Fddd).", "Magnetism: no moments survive from a start with parallel spins.", "Band gap (SCAN): 3.15 eV, direct, at Γ."]}, "run_times": {"this_calculation": ["VASP, SCAN single point, 2 runs (3 atoms): 19 s (4×4×4 k-mesh, spin-polarised, light settings) and 25 s (7×7×7 k-mesh) on 4 vCPUs (Intel Xeon).", "The learned potential PET-OMat, finite-difference Hessian to precondition DFT's relaxation (3 atoms): 13 s on 4 vCPUs (AMD EPYC).", "VASP, SCAN relaxation (3 atoms, 4×4×4 k-mesh, 2 steps): 36 s on 4 vCPUs (Intel Xeon).", "VASP, SCAN single point with band energies (3 atoms, 5×5×5 k-mesh, bands at 56 k-points): 78 s on 4 vCPUs (Intel Xeon).", "Together these used 11 vCPU-minutes."]}}